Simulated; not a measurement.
{"formula": "Tl2Ho2USe6", "space_group": "C2/m", "property": "electric field gradients and quadrupole couplings", "method": {"name": "r²SCAN+rVV10", "program": "our DFT code", "known_error": "In our tests on 74 crystals, none a known magnet or with a U, 83 quadrupole couplings lay typically 10% from the measured ones, but small ones can be far off, and in four salts with nearly degenerate d orbitals Fe's Mössbauer splittings were mostly 1.6 to 3 times too large."}, "notes": ["The gradients are for atoms at rest. Vzz is the tensor's principal value of largest size. A site's number counts its element's sites in the structure's order.", "Spin–orbit coupling is left out, which can move the gradients at and beside Tl and U. In our tests it moved some heavy elements' by next to nothing, and Bi's in Bi₂Se₃ by over half.", "We haven't compared a gradient at Tl with measurement, so the known error doesn't cover it.", "The remaining notes are on the crystal's structure and ground state.", "Ho is calculated as trivalent, with its 4f electrons held in the core, so their moment and levels are left out. Its PAW file is pslibrary's, regenerated with an added f projector that was set by agreement with VASP.", "A partly filled 5f shell has several states in r²SCAN, and a calculation can end in one that is up to 0.1 eV per atom above the lowest, with another gap and another ranking of the magnetic orders.", "The ground state's moments on uranium are the spins alone, without the orbital moments that spin–orbit coupling brings. The real moments on uranium, and their order, may be quite different, or they may vanish.", "r²SCAN puts the filled 5f levels of uranium too high and the empty ones too low, so the real gap may be much wider than r²SCAN's.", "With spin–orbit coupling a gap in r²SCAN+rVV10 is usually too narrow, so it needn't be nearer the real one than the gap without.", "The ground state's values with spin–orbit coupling are our DFT code's without it, plus the changes that VASP finds in r²SCAN, since our DFT code can't add it with our PAW files that hold 4f electrons in the core.", "r²SCAN+rVV10 can choose the wrong magnetic order, or give one to a crystal that really has none."], "caution": "The crystal's structure or ground state is in some doubt; see the notes after the results.", "structure": {"cell": {"a": 7.099, "b": 12.373, "c": 8.053, "beta": 107.38}, "sites": [["Tl", "4g", 0, 0.1668, 0], ["Ho", "4h", 0, 0.3325, 0.5], ["U", "2c", 0, 0, 0.5], ["Se", "4i", 0.2641, 0, 0.296], ["Se", "8j", 0.2348, 0.1666, 0.7041]], "relaxed_in": "r²SCAN+rVV10", "starting_structure": "a calculated one from the Alexandria database"}, "values": {"sites": {"Tl": {"Vzz_1e21_V_per_m2": -6.14, "asymmetry": 0.08}, "Ho": {"Vzz_1e21_V_per_m2": null}, "U": {"Vzz_1e21_V_per_m2": null}, "Se1": {"Vzz_1e21_V_per_m2": -4.95, "asymmetry": 0.48, "Vzz_axis": "at 14° to its shortest bond (to U)"}, "Se2": {"Vzz_1e21_V_per_m2": 3.86, "asymmetry": 0.78}}}, "ground_state": {"method": "r²SCAN+rVV10", "program": "our DFT code", "energy_above_hull_meV_per_atom": 19, "magnetic_order_without_4f_moments": "antiferromagnetic"}, "notes_on_the_results": {"notes": ["In 10²¹ V/m², Vzz comes out as +2.39 (asymmetry 0.30) at Ho. That isn't given as a value, since the 4f electrons are frozen as a round shell, which leaves out their own gradient.", "In 10²¹ V/m², Vzz comes out as +5.54 (asymmetry 0.59) at U. That isn't given as a value, since the f shell may be partly filled, and this calculation can't be relied on for which of its orbitals are filled.", "By Löwdin's projections, Se1's p orbital along the axis of Vzz holds 1.55 electrons, and the two across it 1.53 each on average; Se2's p orbital along the axis of Vzz holds 1.50 electrons, and the two across it 1.55 each on average. These counts move charge from anions to cations, so they compare only between sites with like neighbours, and to about 0.03 electron. In our tests an imbalance of under 0.2 electron followed the gradient poorly.", "The gradients are those of the magnetic state, whose order, uneven filling of the orbitals or slight distortion can give a site a gradient or an asymmetry that the structure's symmetry forbids. Where it makes a site's atoms differ, the largest is given. Vzz runs from +3.49 to +3.86 at Se2.", "The remaining notes are on the crystal's structure and ground state.", "In its magnetic order, a distortion strains the crystal by up to 0.3%, which is averaged out in the structure that is given.", "The ground state's band edges weren't searched for again with spin–orbit coupling, so its gap with that may be too wide."]}, "run_times": {"this_property": ["Our DFT code, r²SCAN+rVV10 single point with electric field gradients (22 atoms, 72 k-points, spin-polarised): 53 min on 16 vCPUs (Intel Xeon).", "Our DFT code, r²SCAN+rVV10 single point (22 atoms, 72 k-points, spin-polarised): 16 min on 16 vCPUs (Intel Xeon).", "Together these used 18 vCPU-hours."]}}